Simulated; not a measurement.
{"formula": "Fe4CoGe2", "space_group": "R-3m", "property": "electric field gradients and quadrupole couplings", "method": {"name": "r²SCAN", "program": "dft", "known_error": "In our tests on 74 crystals, none a known magnet or with a U, 83 quadrupole couplings lay typically 10% from the measured ones, but small ones can be far off, and in four salts with nearly degenerate d orbitals Fe's Mössbauer splittings were mostly 1.6 to 3 times too large."}, "notes": ["The gradients are for atoms at rest. Vzz is the tensor's principal value of largest size. A coupling is the size of eQVzz/h, for the isotope's tabulated quadrupole moment Q (Stone, IAEA, INDC(NDS)-0833, 2021). A site's number counts its element's sites in the structure's order.", "The gradients are those of the magnetic state, whose order, uneven filling of the orbitals or slight distortion can give a site a gradient or an asymmetry that the structure's symmetry forbids. Where it makes a site's atoms differ, the largest is given. An NQR line leaves out the hyperfine field of that order, which would split it.", "The remaining notes are on the crystal's structure and ground state.", "r²SCAN puts the magnetic metals Cr, Fe and Co too low in energy beside many of their compounds, so one that has been made can seem unstable, most of all where that element is among its competing phases.", "r²SCAN can give a metal moments that are too large, or that the real one lacks, and can choose the wrong order."], "caution": "Some of these results are doubtful; see the notes after them.", "structure": {"cell": {"a": 4.052, "c": 17.918}, "sites": [["Fe", "6c", 0, 0, 0.1363], ["Fe", "6c", 0, 0, 0.4324], ["Co", "3a", 0, 0, 0], ["Ge", "6c", 0, 0, 0.2768]], "relaxed_in": "r²SCAN", "starting_structure": "a calculated one from the Alexandria database"}, "values": {"sites": {"Fe1": {"Vzz_1e21_V_per_m2": 1.91, "asymmetry": 0.0}, "Fe2": {"Vzz_1e21_V_per_m2": 1.64, "asymmetry": 0.0}, "Co": {"Vzz_1e21_V_per_m2": -2.12, "asymmetry": 0.0, "Vzz_axis": "along c (towards a neighbouring Fe)", "isotope": "59Co", "quadrupole_coupling_size_MHz": 21.5, "highest_NQR_line_MHz": 4.61}, "Ge": {"Vzz_1e21_V_per_m2": 4.56, "asymmetry": 0.0, "isotope": "73Ge", "quadrupole_coupling_size_MHz": 21.6, "highest_NQR_line_MHz": 3.6}}}, "ground_state": {"method": "r²SCAN", "program": "dft", "energy_above_hull_meV_per_atom": 100, "magnetic_order": "ferromagnetic"}, "notes_on_the_results": {"notes": ["By Löwdin's projections, Co's d orbitals hold 7.96 electrons, and dxy + dx²−y² − (dxz + dyz)/2 − dz² is +0.08, with z along the axis of Vzz. These counts move charge from anions to cations, so they compare only between sites with like neighbours, and to about 0.03 electron. A positive imbalance makes Vzz more positive, but uneven p orbitals, which aren't counted, often outweigh it.", "At Fe1, Fe2 and Ge, a coarser mesh of k-points may change the gradient by up to a quarter, or by 0.04 × 10²¹ V/m² where it is small."]}, "run_times": {"this_property": ["r²SCAN single point with electric field gradients, 2 runs (7 atoms, spin-polarised): 48 s (2,560 k-points) and 1.7 min (5,324 k-points) on 16 vCPUs (AMD EPYC).", "r²SCAN single point (7 atoms, 1,350 k-points, spin-polarised): 22 s on 16 vCPUs (AMD EPYC).", "Together these used 46 vCPU-minutes."]}}